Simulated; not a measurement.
{"step": "CH3C(CH)CC(CH)CH3* → CH3C(C)CC(CH)CH3* + H*", "face": "Ru(10-11)", "about": "Part of a network of reactions for the thermal atomic layer deposition of Ru on itself. The slab was cut from the crystal at rev-vdW-DF2's lattice (a = 2.711, c = 4.276 Å), and is 6.5 Å thick, with its lowest 50% of atoms held. In rev-vdW-DF2 its surface energy is 10% above that of the lowest face that was tried, (0001). In rev-vdW-DF2's tests of this slab with Cl, CO and an adatom, a finer k-mesh than the energies' moved an energy of adsorption by up to 0.02 eV (1.0%), a wider cell (where the site was the same) by 0.008 eV (0.4%), and more held layers by 0.09 eV (4.8%), where the percentages are of those energies' mean size.", "method": "Plane-wave PAW DFT in our DFT code. rev-vdW-DF2 made the structures and vibrations, from starts that learned potentials proposed, and r²SCAN+rVV10, optB88-vdW and RPBE are single points on those structures. optB88-vdW is close kin to rev-vdW-DF2, so their agreement shows little, and RPBE has no dispersion, so it binds large fragments too weakly. A star marks what is adsorbed. Each fragment is alone in its cell on a clean face, where a film that grows is crowded and rough. Energies are electronic, with no zero-point energy unless they say so. The slab is Ru56, with its lowest 28 atoms held, in a cell of 0.93 nm² by 25 Å, with a dipole correction. Its k-mesh is 2×2 shifted for structures and 3×3 for energies, which are extrapolated from a Gaussian smearing of 0.2 eV. Each energy had a search for lower electronic states. rev-vdW-DF2's also tested for a magnet, and the other methods have spin only where it found one. Wavenumbers are with the slab held still, so by the reduced mass the stretch of a bond to one of its atoms is too low, by up to about half where that atom is much the lighter. Reactants and products are each at their lowest found, and apart, from runs that aren't among those timed here. Atoms count as bonded within 1.22 times the sum of their covalent radii plus 0.1 Å, and hollows of different stacking aren't told apart.", "search": "The learned potential PET-MAD began 18 scans and 40 guesses with the bonds half made, and refined the lowest, which it also tried at 24 other places. Another learned potential climbed from 32 copies of the lowest tops. DFT tried 2 of the lowest paths, and a lower one may exist. Moves between sites and conformers are taken to be faster than the step. One calculator jumped between all these structures, which is the likely cause of any warning on its trajectory's energy.", "known_errors": ["Against 15 barriers of small molecules on Ru, Rh, Ir and NiAl, derived from measurements (three are those of functionals that match molecular beams, one of them RPBE), the mean absolute error was 0.41 eV (46% of the mean size) in rev-vdW-DF2, 0.50 (55%) in r²SCAN+rVV10, 0.35 (39%) in optB88-vdW and 0.16 (18%) in RPBE. On average rev-vdW-DF2 put the 7 from the gas 0.56 eV (77%) too low, the 5 splittings on the surface 0.29 eV (31%) too low and the 3 recombinations 0.28 eV (22%) too high. In rev-vdW-DF2, 29 differences between them of over 0.2 eV (0.87 on average) were 58% off, and 86% had the right sign. So rev-vdW-DF2 missed our pass mark (0.2 eV and 25%, with differences under 50% off and 85% right in sign). RPBE met it. Trends between faces are barely tested. No measured case had a halogen, a precursor or a large ligand, or was on Mo or a silicide.", "A random 162 steps were searched again on PET-MAD alone, about three times as hard and from another seed. In rev-vdW-DF2 its top was over 0.1 eV lower (about 14% of a typical barrier) in 24, and that much higher in 11. Only 10 of the lower ones were converged saddles that lead to the products, and those were at most 0.5 eV lower.", "As a test of the program alone, VASP made r²SCAN+rVV10 single points on the same structures for 1099 steps of smaller fragments without spin. Its barriers differed from our DFT code's by a mean 0.004 eV (0.6% of their mean size), and by at most 0.03."], "outcome": "The top is a saddle that was converged on DFT's forces, with a negative curvature along its mode. DFT relaxations from its two sides gave the structures before and after it. Those could stop at 0.05 eV/Å, so either may be a shelf and no true minimum.", "top_above_the_reactants_eV": {"rev-vdW-DF2": 0.63, "r²SCAN+rVV10": 0.67, "optB88-vdW": 0.67, "RPBE": 0.7, "range": "0.07 eV, 10% of their mean size (0.04 eV without RPBE)"}, "reaction_energy_eV": {"rev-vdW-DF2": -0.3, "r²SCAN+rVV10": -0.34, "optB88-vdW": -0.24, "RPBE": -0.24, "range": "0.10 eV, 36% of their mean size (0.10 eV without RPBE)", "signs": "agree"}, "rates": {"about": "By transition-state theory, at kT/h over the highest in free energy of the top and the two sides, with no tunnelling, diffusion or count of equivalent paths. Where two fragments meet, a constant is per site, and is to be multiplied by both coverages. The adsorbate's atoms vibrate harmonically on a rigid slab, with imaginary modes and those under 50 cm⁻¹ raised to that, which understates the entropy of what is loosely bound.", "°C": [200, 300, 400], "forward": {"rev-vdW-DF2_zero_point_change_to_the_top_eV": -0.17, "rev-vdW-DF2_prefactor_over_the_top_at_300_°C_per_s": "1.5e+13", "log10_rate_constant_per_s": {"rev-vdW-DF2": [8.2, 9.1, 9.8], "r²SCAN+rVV10": [7.8, 8.8, 9.5], "optB88-vdW": [7.7, 8.8, 9.5], "RPBE": [7.4, 8.5, 9.3], "range": [0.8, 0.6, 0.5], "range_without_RPBE": [0.5, 0.3, 0.3]}}, "backward": {"rev-vdW-DF2_zero_point_change_to_the_top_eV": -0.06, "rev-vdW-DF2_prefactor_over_the_top_at_300_°C_per_s": "9.9e+12", "log10_rate_constant_per_s": {"rev-vdW-DF2": [3.6, 5.3, 6.5], "r²SCAN+rVV10": [2.7, 4.6, 5.9], "optB88-vdW": [3.8, 5.5, 6.6], "RPBE": [3.5, 5.2, 6.4], "range": [1.1, 0.9, 0.7], "range_without_RPBE": [1.1, 0.9, 0.7]}}}, "in_rev-vdW-DF2": {"apart": {"CH3C(CH)CC(CH)CH3*": "C to 3 Ru (×3); C to 1 Ru (×2)", "CH3C(C)CC(CH)CH3*": "C to 4 Ru; C to 1 Ru (×2); C to 2 Ru (×2)", "H*": "H to 3 Ru"}, "along_the_path": {"before": {"eV_against_the_top_on_the_structures_mesh": -0.53, "parting_C1–H2_Å": 1.11, "bonded": "C to 2 Ru (×2); C to 1 Ru (×2); C to 3 Ru"}, "top": {"eV_against_the_top_on_the_structures_mesh": 0.0, "parting_C1–H2_Å": 1.66, "bonded": "C to 3 Ru (×2); H to 1 Ru; C to 1 Ru (×2); C to 2 Ru"}, "after": {"eV_against_the_top_on_the_structures_mesh": -0.61, "parting_C1–H2_Å": 2.91, "bonded": "C to 3 Ru (×2); H to 3 Ru; C to 1 Ru (×2); C to 2 Ru"}}, "at_the_top": {"bonds_to_the_slab_Å": {"C1–Ru(s)": [1.99, 2.07, 2.1], "H2–Ru(s)": [1.68], "C3–Ru(s)": [2.2], "C8–Ru(s)": [2.04, 2.15], "C9–Ru(s)": [2.5], "C10–Ru(s)": [2.06, 2.16, 2.4]}, "own_bonds_Å": {"C1–C3": 1.45, "C3–C4": 1.5, "C3–C8": 1.44, "C8–C9": 1.46, "C9–C10": 1.44, "C9–C12": 1.51}, "bader_charge_e": -1.05, "bader_charges_e": {"C1": -0.43, "C3": -0.03, "C4": 0.03, "C8": -0.29, "C9": -0.04, "C10": -0.38, "C12": 0.03}, "work_function_eV": {"clean": 5.2, "with_it": 4.21}, "d_band_centre_of_the_bonded_atoms_when_clean_eV": -1.38, "largest_move_of_a_slab_atom_Å": 0.17, "wavenumbers_cm-1": "830i 99 117 140 142 171 197 244 290 312 325 359 406 438 499 523 564 587 655 710 793 891 953 980 996 1002 1053 1185 1234 1259 1345 1348 1356 1416 1423 1426 1432 1762 2651 2918 2929 2990 2992 3019 3027", "structure_Å": "C1 0.00 0.00 1.18; H2 -0.75 -1.43 1.56; C3 1.11 0.24 2.08; C4 1.42 -0.57 3.30; H5 1.00 -1.58 3.21; H6 2.51 -0.66 3.45; H7 0.99 -0.10 4.20; C8 1.99 1.25 1.54; C9 3.32 1.70 1.94; C10 4.47 1.08 1.34; H11 5.38 1.12 2.00; C12 3.45 2.55 3.19; H13 4.42 3.06 3.22; H14 2.65 3.30 3.24; H15 3.36 1.90 4.08; Ru(s) -0.66 -1.52 -0.11; Ru(s) -0.67 1.17 -0.28; Ru(s) 1.69 -0.23 0.01; Ru(s) 1.56 2.60 0.08; Ru(s) 4.23 2.54 -0.23; Ru(s) 4.26 -0.17 -0.28; Ru(s) 6.48 1.20 0.03"}}, "run_times": ["a search for a fragment's poses with the learned potential PET-MAD (71 atoms): 641 s on 16 vCPUs (Intel Xeon).", "a search for a step's saddles with the learned potential PET-MAD (71 atoms): 553 s on 16 vCPUs (AMD EPYC).", "rev-vdW-DF2 search for a saddle and its ends in our DFT code, with the learned potential PET-MAD choosing the steps (71 atoms): 992 s on 16 vCPUs (Intel Xeon).", "rev-vdW-DF2 relaxation of a slab in our DFT code (56 atoms): 27 s on 16 vCPUs (AMD EPYC).", "rev-vdW-DF2 single point on a slab in our DFT code, with a search for lower electronic states, 3 runs (56 to 71 atoms): 19 to 571 s each on 16 vCPUs (AMD EPYC, Intel Xeon).", "r²SCAN+rVV10 single point on a slab in our DFT code, with a search for lower electronic states, 2 runs (56 to 71 atoms): 107 to 254 s each on 16 vCPUs (AMD EPYC, Intel Xeon).", "optB88-vdW single point on a slab in our DFT code, with a search for lower electronic states, 2 runs (56 to 71 atoms): 56 to 68 s each on 16 vCPUs (Intel Xeon).", "RPBE single point on a slab in our DFT code, with a search for lower electronic states, 2 runs (56 to 71 atoms): 29 to 47 s each on 16 vCPUs (AMD EPYC).", "searches for saddles and their ends with a learned potential, and not DFT (71 atoms): 18 s on one shared H100.", "rev-vdW-DF2 force constants of an adsorbate by finite differences in our DFT code, 3 runs (71 atoms): 406 to 642 s each on 16 vCPUs (AMD EPYC, Intel Xeon)."]}